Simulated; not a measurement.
{"formula": "Ca2MgSn9", "space_group": "P4/mmm", "property": "orbital make-up of the electronic states", "method": {"name": "r²SCAN, with Löwdin's projections of the states", "program": "our DFT code", "known_error": "In our tests on 61 crystals, our DFT code and VASP agreed within 0.05 eV on a centre and 1 point on a share nine times in ten, but another choice of orbitals often changes a share by 10 to 60% of itself, and typically moves a centre by 0.1 eV, or by 0.3 for an early metal's d and 0.7 for a metal's p."}, "notes": ["Our DFT code projects the states on free atoms' orbitals, made orthogonal by Löwdin's method, and our own script averages over energy, so counts and shares are approximate.", "A shell's centre is the mean energy of the middle 80% of its filled states, over all its element's atoms, and its marks are the means around their 10% and 90% points. Its count includes its share of the bonds, so a formally empty shell has one too.", "Energies are from the Fermi level, and states are counted down to −17 eV. A shell may have gaps between its marks, so its centre is a mean and needn't be a level. Weight in a distant band can pull a mark far out, and the centre too.", "Densities of states are of both spins, and are converged to about 5%, except beside narrow peaks and in dips. Those at the Fermi level are averaged over about 0.1 eV, so beside a steep edge they take in its tail.", "The rest of the states lies in shells that aren't named, such as most elements' outer s, or in no orbital, as between the atoms. Most metals' empty p shells aren't projected on, so their neighbours' counts and shares take in part of that weight.", "The empty d shell of Ca is projected on for the shares, and not for the counts.", "The d shell of Ca is wide enough to take in part of the neighbours' states, so its weight at the Fermi level can be too high.", "These states are calculated without spin–orbit coupling, which would split Sn 5p.", "The remaining notes are on the crystal's structure and ground state.", "r²SCAN puts grey tin, the reference for Sn, about 0.1 eV per atom too far below white tin, the metal (against the real difference in Mehl et al., arXiv:2010.07168). So a metal's formation energy can be about 0.1 eV too high for each Sn atom, as our fit to measured intermetallics also finds, with a wide scatter. That changes its energy above the hull only where elemental Sn is a competing phase."], "values": {"filled_shells": {"Sn 5s": {"electrons_per_atom": 1.7, "centre_eV": -6.83, "lower_mark_eV": -9.9, "upper_mark_eV": -1.9}, "Sn 5p": {"electrons_per_atom": 2.7, "centre_eV": -3.03, "lower_mark_eV": -7.8, "upper_mark_eV": -0.6}}, "states_at_the_fermi_level_per_eV_per_atom": 0.34, "mean_states_per_eV_per_atom_in_ranges_from_the_fermi_level": {"−1.5 to 0 eV": 0.46, "−0.3 to 0 eV": 0.32, "0 to 0.3 eV": 0.37, "0 to 1.5 eV": 0.5}, "shares_at_the_fermi_level_percent": {"Sn 5p": 67, "Ca 3d": 12, "Sn 5s": 10, "the rest": 11}, "states_at_the_fermi_level_per_eV_per_atom_of_its_element": {"Ca 3d": 0.24, "Sn 5s": 0.045, "Sn 5p": 0.3}}, "structure": {"cell": {"a": 4.731, "c": 14.089}, "sites": [["Ca", "2g", 0, 0, 0.333], ["Mg", "1a", 0, 0, 0], ["Sn", "1c", 0.5, 0.5, 0], ["Sn", "2e", 0, 0.5, 0.5], ["Sn", "2h", 0.5, 0.5, 0.3296], ["Sn", "4i", 0, 0.5, 0.1593]], "relaxed_in": "r²SCAN", "starting_structure": "a calculated one from the Alexandria database"}, "ground_state": {"method": "r²SCAN", "program": "our DFT code", "energy_above_hull_meV_per_atom": 107, "magnetic_order": "none"}, "notes_on_the_results": {"notes": ["Within 1.5 eV of the Fermi level the density of states, per eV and atom and averaged over about 0.1 eV, is highest (0.56) at +0.55 eV. Within 1.5 eV of the Fermi level it is lowest (0.28) at −0.05 eV."]}, "run_times": {"this_property": ["Our DFT code, r²SCAN single point with density of states, 2 runs (12 atoms, 192 k-points, 980-point k-mesh for the density of states): 22 to 23 s each on 16 vCPUs (AMD EPYC).", "Of these, the runs added for the analysis of the shells (methods run: r²SCAN) used 5.9 vCPU-minutes.", "Of these, the runs added for the analysis of the Fermi level (methods run: r²SCAN) used 6.1 vCPU-minutes.", "A calculation may also rest on runs that weren't added for it."]}}